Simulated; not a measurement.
{"formula": "ScTa2Pt9", "space_group": "P4/mmm", "property": "optical response and colour of a metal", "method": {"name": "r²SCAN", "program": "dft", "known_error": "In our tests on 21 metals, its reflectance near 633 nm missed the measured one by 4 percentage points in the median, but by 19 to 28 in copper, TiN and AuAl₂, and in an earlier test by 38 in VN."}, "notes": ["The spectrum is that of independent particles, without local fields or spin–orbit coupling. The free electrons' damping isn't calculated, but taken as 0.1 eV. The transitions between bands are smeared by 0.1 eV, and their lifetimes, which would smooth peaks and dips, are left out.", "A reflectance is a flat surface's at normal incidence, and the colour is that of its mirror reflection in daylight. They and ε are means over polarisations. The film is free-standing and has that mean ε, and the sunlight is AM1.5G. The sphere is far smaller than the wavelength, and a value for a range is a mean over photon energy.", "The lowest plasmon is taken as the first energy at which ε₁ rises through zero with an ε₂ under 2, or under 5 if that zero is sharp."], "structure": {"cell": {"a": 3.967, "c": 11.969}, "sites": [["Sc", "1a", 0, 0, 0], ["Ta", "2g", 0, 0, 0.3294], ["Pt", "1c", 0.5, 0.5, 0], ["Pt", "2e", 0, 0.5, 0.5], ["Pt", "2h", 0.5, 0.5, 0.337], ["Pt", "4i", 0, 0.5, 0.1715]], "relaxed_in": "r²SCAN", "starting_structure": "a calculated one from the Alexandria database"}, "values": {"unscreened_plasma_energy_of_free_electrons_eV": 2.45, "least_unscreened_plasma_energy_over_polarisations_eV": 1.77, "polarisation_of_plasmon_and_onset": "across c", "lowest_plasmon_eV": null, "interband_onset_eV": null, "reflectance_percent": {"450 nm": 59, "550 nm": 57, "633 nm": 55, "650 nm": 54}, "permittivity_at_633_nm": {"ε1": 20, "ε2": 28}, "interband_ε2": {"0.5 eV": 27, "0.75 eV": 15, "1 eV": 15, "1.25 eV": 29, "1.5 eV": 31, "2 eV": 28, "3 eV": 31, "5 eV": 8.8}, "colour_CIELAB": {"L*": 80, "a*": -1, "b*": -2, "C*": 2}, "sunlight_absorbed_by_an_opaque_piece_percent": 45, "daylight_through_a_10_nm_film_percent": 13, "width_of_hyperbolic_range_eV": 0.0, "absorption_of_a_small_sphere_in_water_um2_per_um3": {"400 to 700 nm": 6.5, "700 to 1350 nm": 2.4}, "mean_interband_ε2_from_800_to_2500_nm": 23}, "ground_state": {"method": "r²SCAN", "program": "dft", "energy_above_hull_meV_per_atom": 68, "magnetic_order": "none"}, "notes_on_the_results": {"notes": ["The free electrons' plasma energy is 2.45 eV (2.7 across c and 1.8 along c). The plasmon is given for light polarised across c, where the crystal conducts best. That polarisation's ε₁ first rises through zero at 0.51 eV, but with an ε₂ of 31 that is too damped to count as a plasmon. That polarisation has no plasmon up to 24 eV.", "Up to 8 eV, the mean ε₂ of the transitions between bands has local peaks of 32 at 1.4 eV and 35 at 2.8 eV. For light polarised across c, the ε₂ of the transitions between bands is already over 1 at 0.3 eV, the lowest energy that is looked at, so no onset is given.", "The absorption of a small sphere of it in water has no strong, clear peak between 0.5 and 5 eV, but rises to 56 μm² per μm³ by 5 eV. The sphere's plasmon needs ε₁ near −3.5 and a small ε₂.", "From 0.3 eV, the lowest energy that is looked at, to 0.51 eV, ε₁ is negative for one polarisation and positive for another, and that is the widest of several such stretches. But to count as hyperbolic it has to be larger in size than ε₂ in both, and no such range is 0.05 eV wide. Within that stretch it comes nearest at 0.30 eV, where ε is −43 + 68i across c and 20 + 71i along c."]}, "run_times": {"this_property": ["r²SCAN single point with independent-particle optics (12 atoms, 324 k-points, 162-point k-mesh for the optics, 218 bands, k·p interpolation between the k-points): 98 s on 4 vCPUs (AMD EPYC)."]}}